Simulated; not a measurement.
{"formula": "Ca3Fe2W2O12", "space_group": "R3m", "property": "electric field gradients and quadrupole couplings", "method": {"name": "r²SCAN+U (U = 2.5 eV on Fe and 3 eV on W)", "program": "dft", "known_error": "In our tests on 74 crystals, none a known magnet or with a U, 83 quadrupole couplings lay typically 10% from the measured ones, but small ones can be far off, and in four salts with nearly degenerate d orbitals Fe's Mössbauer splittings were mostly 1.6 to 3 times too large."}, "notes": ["The gradients are for atoms at rest. Vzz is the tensor's principal value of largest size. A coupling is the size of eQVzz/h, for the isotope's tabulated quadrupole moment Q (Stone, IAEA, INDC(NDS)-0833, 2021). A site's number counts its element's sites in the structure's order.", "Spin–orbit coupling is left out, which can move the gradients at and beside W. In our tests it moved some heavy elements' by next to nothing, and Bi's in Bi₂Se₃ by over half.", "We haven't compared a gradient at W1 and W2 with measurement, so the known error doesn't cover it.", "The gradients are those of the magnetic state, whose order, uneven filling of the orbitals or slight distortion can give a site a gradient or an asymmetry that the structure's symmetry forbids. Where it makes a site's atoms differ, the largest is given. An NQR line leaves out the hyperfine field of that order, which would split it.", "The remaining notes are on the crystal's structure and ground state.", "In our tests on oxides, the gap in r²SCAN with a U missed measured ones by 0.5 eV on average, and was about as often too wide as too narrow.", "r²SCAN+U can choose the wrong magnetic order, or give one to a crystal that really has none."], "caution": "Some of these results are doubtful; see the notes after them.", "values": {"sites": {"Ca1": {"Vzz_1e21_V_per_m2": -0.165, "asymmetry": 0.02, "isotope": "43Ca", "quadrupole_coupling_size_MHz": 0.163, "highest_NQR_line_MHz": 0.035}, "Ca2": {"Vzz_1e21_V_per_m2": -1.32, "asymmetry": 0.0, "isotope": "43Ca", "quadrupole_coupling_size_MHz": 1.3, "highest_NQR_line_MHz": 0.279}, "Ca3": {"Vzz_1e21_V_per_m2": 0.063, "asymmetry": 0.06, "isotope": "43Ca", "quadrupole_coupling_size_MHz": 0.062, "highest_NQR_line_MHz": 0.013}, "Fe1": {"Vzz_1e21_V_per_m2": -1.32, "asymmetry": 0.01}, "Fe2": {"Vzz_1e21_V_per_m2": 2.11, "asymmetry": 0.0}, "W1": {"Vzz_1e21_V_per_m2": 2.41, "asymmetry": 0.1}, "W2": {"Vzz_1e21_V_per_m2": 7.37, "asymmetry": 0.03}, "O1": {"Vzz_1e21_V_per_m2": -3.27, "asymmetry": 0.83, "Vzz_axis": "at right angles to c", "isotope": "17O", "quadrupole_coupling_size_MHz": 2.02, "highest_NQR_line_MHz": 0.55}, "O2": {"Vzz_1e21_V_per_m2": -2.7, "asymmetry": 0.97, "isotope": "17O", "quadrupole_coupling_size_MHz": 1.67, "highest_NQR_line_MHz": 0.444}, "O3": {"Vzz_1e21_V_per_m2": 2.55, "asymmetry": 0.42, "Vzz_axis": "along its bonds to Fe and W", "isotope": "17O", "quadrupole_coupling_size_MHz": 1.58, "highest_NQR_line_MHz": 0.459}, "O4": {"Vzz_1e21_V_per_m2": 4.29, "asymmetry": 0.64, "Vzz_axis": "along its bonds to Fe and W", "isotope": "17O", "quadrupole_coupling_size_MHz": 2.66, "highest_NQR_line_MHz": 0.746}}}, "structure": {"cell": {"a": 5.48, "c": 27.002}, "sites": [["Ca", "3a", 0, 0, 0], ["Ca", "3a", 0, 0, 0.2501], ["Ca", "3a", 0, 0, 0.5013], ["Fe", "3a", 0, 0, 0.3835], ["Fe", "3a", 0, 0, 0.8781], ["W", "3a", 0, 0, 0.1293], ["W", "3a", 0, 0, 0.6346], ["O", "9b", 0.1665, 0.8335, 0.0943], ["O", "9b", 0.1658, 0.8342, 0.3388], ["O", "9b", 0.1654, 0.8346, 0.5935], ["O", "9b", 0.1773, 0.8227, 0.8444]], "relaxed_in": "r²SCAN+U (U = 2.5 eV on Fe and 3 eV on W)", "starting_structure": "a calculated one from the Materials Project"}, "ground_state": {"method": "r²SCAN+U", "program": "dft", "energy_above_hull_meV_per_atom": 119, "magnetic_order": "antiferromagnetic"}, "notes_on_the_results": {"notes": ["By Löwdin's projections, O1's p orbital along the axis of Vzz holds 1.70 electrons, and the two across it 1.64 each on average; O2's p orbital along the axis of Vzz holds 1.71 electrons, and the two across it 1.66 each on average; O4's p orbital along the axis of Vzz holds 1.63 electrons, and the two across it 1.73 each on average. These counts move charge from anions to cations, so they compare only between sites with like neighbours, and to about 0.03 electron. In our tests an imbalance of under 0.2 electron followed the gradient poorly.", "Where the asymmetry is near 1, Vzz's sign and axis say little.", "The remaining notes are on the crystal's structure and ground state.", "Another structure of this formula, one from the Materials Project in space group Pm, lies 50 meV per atom below the crystal."]}, "run_times": {"this_property": ["r²SCAN+U single point with electric field gradients (38 atoms, 100 k-points, spin-polarised): 96 s on 16 vCPUs (Intel Xeon).", "r²SCAN+U single point (38 atoms, 100 k-points, spin-polarised): 2.0 min on 16 vCPUs (Intel Xeon).", "Together these used 57 vCPU-minutes."]}}